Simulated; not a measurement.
{"formula": "Ca3InP3", "space_group": "Pnma", "property": "band gap under pressure", "method": {"name": "r²SCAN, from cells of slightly less and more volume with the shape and atoms relaxed, at 0 K", "program": "dft", "known_error": "In our tests of r²SCAN on nine mostly stiff crystals without moments, the gap's dE/d ln V was on average 1.0 eV from the measured one and its dE/dP 7 meV per GPa, though a soft crystal's error per GPa can be many times that."}, "notes": ["The remaining notes are on the crystal's structure and ground state.", "The gap in r²SCAN is typically 20 to 30% too narrow, by our tests."], "values": {"gap_slope_with_pressure_meV_per_GPa": -28.2, "gap_slope_with_log_volume_eV": 1.43, "least_direct_gap_slope_with_log_volume_eV": 1.43, "hydrostatic_bulk_modulus_GPa": 50.9}, "structure": {"cell": {"a": 12.064, "b": 4.145, "c": 13.512}, "sites": [["Ca", "4c", 0.0665, 0.25, 0.1016], ["Ca", "4c", 0.2698, 0.25, 0.2896], ["Ca", "4c", 0.3471, 0.25, 0.0053], ["In", "4c", 0.0508, 0.25, 0.7], ["P", "4c", 0.0511, 0.25, 0.367], ["P", "4c", 0.1028, 0.25, 0.8865], ["P", "4c", 0.2526, 0.25, 0.6287]], "relaxed_in": "r²SCAN", "starting_structure": "a calculated one from the Materials Project"}, "ground_state": {"method": "r²SCAN", "program": "dft", "energy_above_hull_meV_per_atom": 0, "band_gap_eV": 1.31, "magnetic_order": "none"}, "notes_on_the_results": {"notes": ["With 2% less and more volume (steps of 0.02 in ln V), and the shape and atoms relaxed, the pressure changes by +1.07 and −0.96 GPa, which is a bulk modulus of 50.9 GPa. Each 1% of volume changes a by 0.39%, b by 0.19% and c by 0.42%.", "The r²SCAN gap changes by −30 meV when squeezed and by +28 meV when stretched, so dE/d ln V is 1.43 eV and dE/dP is −28.2 meV per GPa.", "The gap stays direct, so the least direct gap has nearly the same slope."]}, "run_times": {"this_property": ["r²SCAN relaxation in a fixed cell, 6 runs (28 atoms, 81 k-points): from 24 s (3 steps) to 42 s (5 steps) on 16 vCPUs (AMD EPYC), summing to 3.3 min.", "r²SCAN single point with band energies, 3 runs (28 atoms, bands at 14 k-points): from 10 s (12 k-points) to 14 s (20 k-points) on 16 vCPUs (AMD EPYC), summing to 36 s.", "Together these used 63 vCPU-minutes."]}}